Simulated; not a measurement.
{"property": "binding of a point defect to a dislocation", "host": "Si", "host_structure": "diamond-cubic", "dislocation": "Lomer edge dislocation", "burgers_vector": "1/2⟨110⟩, 3.85 Å long", "line": "⟨110⟩", "glide_plane": "{001}", "form": "5/7 ring (rings as seen along the line)", "defect": "interstitial Pd", "series": ["Interstitials at the Lomer edge dislocation in Si, by defect", "Interstitial Pd at the dislocations of Si, by dislocation", "Interstitial Pd at the Lomer edge dislocation in diamond-cubic elements, by host"], "definition": "The defect's energy in the perfect crystal less that at its best place found at the core, each over the same cell without it, so that a positive value means attraction. The defect is defined by the atoms added and removed, and may take any shape. The main value has the Fermi level at the middle of each method's own gap, and on each side the charge that HSE06 makes stable there, among those found. The cores' own bands keep their filling.", "cell": "A periodic cell of 560 atoms, 15.4 Å long along the line, has two straight dislocations of opposite sign. Each lies 19 Å from the nearest other, and the cell was strained to cancel its mean stress, except along the line. One dislocation takes the defect.", "method": "Plane-wave PAW DFT in our DFT code, at 0 K, with no vibrations or spin–orbit coupling. Every run has a cutoff of 330 eV (the middle of its fade, and below the program's default for many elements) and Gaussian smearing of 0.01 eV. r²SCAN relaxed the structures, at its own lattice. The values in HSE06 and a dielectric-dependent r²SCAN hybrid (8.5% exact exchange, which is 1/ε∞ in r²SCAN) are single points on those. Each supercell's energy follows our DFT code's search for lower electronic states, magnetic ones included. The reference is a perfect supercell of 576 atoms with the same length along the line. Forces are under 0.02 eV/Å, at the k-point (¼, ¼, ¼). Charged cells have Kumagai and Oba's correction, with r²SCAN's static permittivity (a mean of 11.7), and the two cells are aligned by the potential at the atoms farthest from the cores. A charge counts only where our own test finds its carriers bound to the defect, and not spread through the cell or along a core. A carrier that only a hybrid's own relaxation would trap is missed.", "search": "At the core the learned potential PET-MAD made 96 relaxations, from unlike hollows and other places and from random leaps. At each charge of the main search another learned potential relaxed 76 starts. In 48 more in all, the interstitial had changed places with a near atom. DFT relaxed 8 structures: the lowest of those, and at other charges its own lowest. The perfect crystal was searched likewise, with 5 in DFT.", "known_errors": "This kind of calculation missed its small check against measurements. In Si, r²SCAN binds neutral O 44% and neutral B 90% more strongly than measured, and neutral Au 53% more weakly, though measurements average over sites. A weaker check of sites, mostly against images of nitride alloys, passed with 9 of 10: in eight cases in GaN, AlN and diamond (four from one experiment) r²SCAN puts the solute on the observed side of the core, as its size alone would, and in GaN it picks the dislocation that gathers more Al, but not the one that gathers more Mg. Binding energies in other hosts, and the charge levels, are unchecked. In 15 repeats, a cell with 1.8 times the atoms changed r²SCAN's binding by 0.025 eV (3%) on average, and by up to 0.08 eV (20%) for a charged dopant in GaAs. In 5, a longer line changed it by 0.016 eV (1%) on average. In 29 random cases, two searches from different seeds, one twice as wide and neither with exchanges of atoms, gave main values within 0.05 eV in 25. For a vacancy and an interstitial in SiC they differed by 0.6 and 0.7 eV (19 and 66%). In 6 cases the energy at some charge differed by over 0.1 eV, so the other charges and the levels are less sure. On 67 bindings in 14 semiconductors, r²SCAN in VASP differed by 0.024 eV (2%) on average, and at most by 0.18 eV (43%), for Cu in InP. That leaves out five in which VASP ended in another spin state, and those in which it gave no value. In 58 tests of r²SCAN, PBEsol and RPBE on small cells, these settings gave forces within 0.5% of those at 600 eV with the default cores.", "doubts": ["Some of these results are doubtful; see the notes after them."], "charge": {"at_the_core": 0, "in_the_perfect_crystal": 0}, "binding_energy_eV": {"r²SCAN": 0.95, "HSE06": 0.92, "dielectric-dependent r²SCAN hybrid": 0.97}, "by_charge": {"+2": {"r²SCAN at the core": "leaves holes in a band", "r²SCAN in the perfect crystal": "leaves holes in a band"}, "0": {"r²SCAN at the core": "6 Si at 2.38–2.78 Å, 0.0 μB", "r²SCAN in the perfect crystal": "10 Si at 2.46–2.76 Å, 0.0 μB", "binding_eV": {"r²SCAN": 0.95, "HSE06": 0.92}}, "−2": {"r²SCAN at the core": "leaves electrons in a band", "r²SCAN in the perfect crystal": "leaves electrons in a band"}}, "charge_levels": {"about": "Transitions between the charges that count, in eV above the perfect crystal's valence edge, so with no shallow, hydrogen-like ones. HSE06 has only the charges that r²SCAN makes stable in or near its gap, at the core or in the crystal. The core's are given only within the window in which the clean core stays neutral, as judged by the clean array's bands and by opening a bond to trap two carriers.", "r²SCAN": {"crystal's_gap": 0.77, "in_the_perfect_crystal": "none found", "window": [0.21, 0.54], "at_the_core": "none found", "binding_eV_with_the_Fermi_level_at_the_window's_ends": [0.95, 0.95]}, "HSE06": {"crystal's_gap": 1.15, "in_the_perfect_crystal": "none found", "window": [0.23, 0.93], "at_the_core": "none found", "binding_eV_with_the_Fermi_level_at_the_window's_ends": [0.92, 0.92]}}, "by_place": {"about": "r²SCAN's binding at each unlike place that it relaxed, with the charge 0 there and in the perfect crystal. ", "columns": ["x from the core's middle (Å)", "y", "the clean site's volume (% over the crystal's)", "nearest atoms", "binding (eV)"], "rows": [[0.9, -2.4, 12.8, "6 Si at 2.38–2.78 Å", 0.95], [-0.5, -1.1, 8.6, "4 Si at 2.33–2.66 Å", 0.91], [0.0, -0.9, 8.6, "5 Si at 2.35–2.72 Å", 0.91], [-4.2, -0.9, 5.2, "7 Si at 2.43–2.64 Å"], [-1.8, -3.8, 9.9, "6 Si at 2.36–2.73 Å", 0.62]]}, "structures_in_r²SCAN": {"about": "Of the main states. Atoms are given in Å from the guest, with z along the line, and at the core y normal to {001}. The crystal's nearest neighbours are 2.36 Å apart. An interstitial's clean site is the six nearest atoms of the clean cell. A Löwdin charge depends on its basis, and suits only a comparison of the two places.", "clean_core": {"period_ang": 3.85, "in_7.70_ang_of_line": {"rings_of_3_4_5_or_7_atoms": {"5": 4, "7": 4}, "atoms_without_their_four_usual_neighbours": {}}, "shortest_and_longest_bonds_ang": {"Si–Si": [2.27, 2.56]}, "least_and_greatest_bond_angle_deg": [96, 129]}, "at_the_core": {"ang_from_the_core's_middle": 2.5, "side": "away from the extra half-plane (stretched)", "clean_site's_Voronoi_volume_percent_over_the_crystal's": 12.8, "electron's_potential_energy_at_the_clean_site_over_the_far_atoms'_eV": -0.47, "nearest_atoms": "6 Si at 2.38–2.78 Å", "host_atoms_that_moved_over_0.3_bonds": 0, "Lowdin_charge_e": 0.35, "moment_added_to_the_cell_muB": 0.0, "atoms": ["Pd 0.00 0.00 0.00", "Si -1.11 -0.84 1.93", "Si -1.11 -0.83 -1.94", "Si -0.96 -2.32 -0.01", "Si 1.59 0.56 1.87", "Si 1.59 0.55 -1.88", "Si 1.99 1.94 -0.01", "Si 0.38 3.60 -0.01", "Si -3.23 0.46 1.93", "Si -3.23 0.46 -1.95", "Si 1.08 -3.68 -0.01", "Si 3.17 -2.37 -0.01", "Si -3.54 1.81 -0.01", "Si 3.37 -0.97 1.91", "Si 3.37 -0.97 -1.92", "Si -2.02 3.56 -0.01"]}, "in_the_perfect_crystal": {"nearest_atoms": "10 Si at 2.46–2.76 Å", "host_atoms_that_moved_over_0.3_bonds": 0, "Lowdin_charge_e": 0.43, "moment_added_to_the_cell_muB": 0.0, "relaxation_volume_from_the_cell's_pressure_ang3": 7.8, "atoms": ["Pd 0.00 0.00 0.00", "Si -2.31 -0.83 0.00", "Si 0.01 2.46 0.00", "Si 1.17 -0.82 2.00", "Si 1.17 -0.82 -2.00", "Si -2.23 1.58 0.00", "Si -1.11 -1.59 1.94", "Si 1.13 1.58 1.94", "Si -1.11 -1.59 -1.94", "Si 1.13 1.58 -1.94", "Si 2.25 -1.59 0.00"]}}, "notes_on_the_results": {"doubts": ["So whatever happens over about 5 Å from a core may owe more to the cell than to a lone dislocation."]}, "run_times": ["r²SCAN relaxation of the host alone in the dipole's cell, with a search for lower electronic states, in our DFT code (560 atoms): 302 s on 32 vCPUs (AMD EPYC).", "a search of a defect's sites and shapes, with the learned potential PET-MAD, 2 runs (560 to 576 atoms): 228 to 545 s each on 16 vCPUs (AMD EPYC).", "r²SCAN relaxation of the defect in the dipole's cell, with a search for lower electronic states, in our DFT code, 8 runs (561 atoms): 37 to 50 s each on one H100.", "relaxations with a learned potential, and not DFT, 8 runs (561 to 577 atoms): 5 to 18 s each on one shared H100.", "HSE06 single point of the defect in the dipole's cell, with a search for lower electronic states, in our DFT code (561 atoms): 52 s on one H100.", "HSE06 single point of the host alone in the dipole's cell, with a search for lower electronic states, in our DFT code (560 atoms): 49 s on one H100.", "r²SCAN relaxation of carriers that the clean core traps, in the dipole's cell, with a search for lower electronic states, in our DFT code, 2 runs (560 atoms): 529 to 591 s each on 32 vCPUs (AMD EPYC).", "dielectric-dependent r²SCAN hybrid single point of the defect in the dipole's cell, with a search for lower electronic states, in our DFT code (561 atoms): 64 s on one H100.", "dielectric-dependent r²SCAN hybrid single point of the host alone in the dipole's cell, with a search for lower electronic states, in our DFT code (560 atoms): 56 s on one H200.", "r²SCAN relaxation of the host alone in the perfect supercell, with a search for lower electronic states, in our DFT code (576 atoms): 321 s on 32 vCPUs (AMD EPYC).", "r²SCAN relaxation of the defect in the perfect supercell, with a search for lower electronic states, in our DFT code, 5 runs (577 atoms): 36 to 53 s each on one H100.", "HSE06 single point of the defect in the perfect supercell, with a search for lower electronic states, in our DFT code (577 atoms): 53 s on one H100.", "HSE06 single point of the host alone in the perfect supercell, with a search for lower electronic states, in our DFT code (576 atoms): 47 s on one H100.", "dielectric-dependent r²SCAN hybrid single point of the defect in the perfect supercell, with a search for lower electronic states, in our DFT code (577 atoms): 66 s on one H100.", "dielectric-dependent r²SCAN hybrid single point of the host alone in the perfect supercell, with a search for lower electronic states, in our DFT code (576 atoms): 56 s on one H200."]}